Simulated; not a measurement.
{"film": "amorphous In–Ga oxide (In:Ga = 1:5)", "defect": "one added F", "series": "Added F atoms in amorphous In–Ga oxide (In:Ga = 1:5), from site to site", "method": "Plane-wave PAW DFT in our DFT code, at the one k-point (¼, ¼, ¼) and at the film's own fixed lattice. r²SCAN found the structures, with the middle of a smooth cutoff at 330 eV in the searches and then at 540 eV. HSE06, DD-PBE0 and HISS are single points at those structures, at 510 eV. DD-PBE0 has 1/ε∞ = 0.298 of exact exchange, by the film's calculated ε∞, and HISS is a double range-separated hybrid. An even number of electrons was relaxed without spin, and then tested for a lower magnetic state in r²SCAN, but not in the hybrids. \"HSE06, relaxed\" is no single point, but has each structure converged again in HSE06. At each charge DFT relaxed starting structures about the site. Where a first round of those gave a form of the wanted sort, with an even number of electrons, a learned potential proposed more. The lowest form of that sort was taken, which needn't be the lowest in the cell. Where hops were searched, it then settled, step by step, into any lower minimum that it reaches with its charge kept, either over less than 0.2 eV or, if that minimum is no hop away, by a way no higher than its lowest hop. The film wasn't annealed about it. Only the ion F⁻ was searched, between the film's atoms or in the place of an O that it pushes out. The first starts lay within about 3.5 Å of the chosen O, and were followed wherever they relaxed to. A formation energy has the Fermi level at the same method's conduction edge, counts F from ½F₂ at rest, and has Kumagai and Oba's correction for a charge's images. The edges are from a 2×2×2 mesh through Γ. Electrons that spread over more than a quarter of the atoms are the band's, and give no value. Atoms' charges and spins, lengths and harmonic wavenumbers are r²SCAN's, the last with all but the defect's own atoms held. A free energy adds the ideal gases, those atoms' modes and an O₂'s spin states, less the chosen O's three modes for each O of the film that those atoms include or replace, and no other change in the film's vibrations or edges. To see whether the glass itself had relaxed, each of r²SCAN's forms was undone and relaxed, which can miss a gain. A form one hop away wasn't, and may include one. It's the end of a hop that was recorded, and others may end lower. In, Ga and Zn count as bonded to O, F or N within 2.65, 2.35 and 2.5 Å, and to Cl within 0.35 more. Two anions are bonded within 2.1 Å, or 2.3 with Cl. A metal's count of O leaves out an added O₂. Its bond to O is broken or made if it passes that length by 0.15 Å on both sides. Coordinates are in Å from the middle of the defect's anions, or from the O that has most of a lone hole, as are a form's distances to the chosen site and to other forms. The film's change leaves out any atom that is added or taken out, with its bonds.", "film's_making": "The film is modelled by 8 cubic, periodic and stoichiometric cells of 180 atoms, with no surface and no hydrogen of their own. A learned potential cooled each from a melt, at 10 K/ps from 1,900 to 700 K, at no pressure. r²SCAN relaxed the cells to zero pressure, though a cube keeps a shear stress of about 1 GPa, and aged them: it put a vacancy (neutral, and +2) or a proton at each O, or a hydride beside each metal atom, relaxed, undid that and relaxed again, and kept any form that was over 0.04 eV lower with no O–O or metal–metal bond. A wider search can still find lower ones. A sputtered or ALD film isn't made so, and its structure may differ.", "known_errors": "At 30 sites of ten such defects in three compositions, r²SCAN's search was repeated with up to twice the starts and other random shakes. Of their 55 forms, 51 kept their energy within 0.05 eV. The other four differed by 0.3 to 0.5 eV (20 to 35% of r²SCAN's mean gap), two each way, so a search can miss a lower form. In cells four times as large, relaxed again in r²SCAN at the lower cutoff and with no new search, 55 formation energies moved by 0.13 eV, and 39 levels by 0.12 (root mean squares; both about 9% of that gap). Those of charged added O, of two holes and of two trapped electrons moved by up to 0.5. At the same structures, 16 r²SCAN levels differed in VASP by 0.04 eV, and 47 formation energies by 0.08 (root mean squares; 3 and 6% of that gap).", "lab_check": "No energy or level of this defect in an amorphous film was compared with a measurement, so those and their trends with composition are unchecked. In crystals, the enthalpies of making ZnF₂ and GaF₃ from their metals' oxides and F₂, with O₂ given off, were compared with measured ones, at 298 K and with r²SCAN's harmonic modes. HSE06's were 2.5% off (0.05 eV for each F; a root mean square), within our bar of 0.2 eV, r²SCAN's and DD-PBE0's 3%, and HISS's 6%. HSE06's gap of amorphous InGaZnO₄ is 21% under measured ones, and DD-PBE0's and HISS's are 8 to 9% over.", "cell": {"atoms": "In12 Ga60 O108", "side_Å": 12.98, "film's_density_g/cm³": 5.5}, "site": "cell 2, site 125, an O that was chosen at random, apart from its cell's others", "cell's_gap_eV": {"r²SCAN": 2.07, "HSE06": 3.18, "DD-PBE0": 4.38, "HISS": 4.22, "HSE06, relaxed": 3.21}, "calculated_static_permittivity_in_the_correction": 11.8, "charges": [{"charge": "−1", "starting_structures": "45", "it_is": "a fluoride ion", "its_anions": [{"atom": "F", "its_metals_(and_how_many_O_each_has)": "Ga at 1.95 Å (4 O), In at 2.16 Å (5 O)", "Bader_charge_e": -0.78}], "from_the_chosen_site_Å": 3.04, "film's_change": {"furthest_move": "O by 1.28 Å", "move_over_0.5_Å": "1 O", "bonds_broken": "1 In–O", "bonds_made": "1 Ga–O"}, "atoms_within_3.5_Å_xyz": "F 0.00 0.00 0.00; Ga 1.38 -1.37 -0.16; In -1.85 -1.07 0.27; O 0.27 -1.89 -1.68; O -0.61 -2.05 1.62; O 1.97 -1.15 1.69; O -1.65 2.33 0.28; O 2.42 1.45 0.93; O 2.69 -0.64 -1.18; O -1.12 0.74 -2.73; O -2.98 0.42 -0.59; Ga -1.08 -1.07 -2.70; Ga -2.04 1.82 -1.49; Ga 1.91 0.51 2.46; O -2.27 -0.07 2.26; O 0.18 0.58 3.25; Ga -2.07 1.78 1.99", "its_own_atoms'_wavenumbers_cm⁻¹": [373, 345, 224], "formation_energy_eV": {"r²SCAN": -3.79, "HSE06": -3.75, "DD-PBE0": -4.31, "HISS": -4.35, "HSE06, relaxed": -3.77}, "of_which_the_images'_correction_in_r²SCAN_eV": 0.11, "to_add_for_a_free_energy_eV": {"against": "1 bar of F₂", "100 °C": 0.34, "250 °C": 0.46}}], "note_on_the_runs": "A run of rough relaxations has up to four, with the time of all and the steps of the longest.", "run_times": ["rough r²SCAN relaxations of a search, in our DFT code, 14 runs (180 to 181 atoms): 81 to 2,137 s each on 4 vCPUs (AMD EPYC, Intel Xeon).", "relaxations with a learned potential, and not DFT (181 atoms): 4 s on one shared H100.", "r²SCAN relaxation and single point, in our DFT code, 2 runs (180 to 181 atoms): 157 to 396 s each on 8 vCPUs (AMD EPYC, Intel Xeon).", "single points in HSE06, DD-PBE0, HISS, with the search for lower states, in our DFT code, 2 runs (180 to 181 atoms): 46 to 66 s each on one H100.", "HSE06 relaxation and single point, in our DFT code, 2 runs (180 to 181 atoms): 23 to 24 s each on one H100.", "r²SCAN force constants by finite differences, in our DFT code, 2 runs (180 to 181 atoms): 449 to 452 s each on 8 vCPUs (Intel Xeon).", "the molecule F₂ in each method, with its modes, in our DFT code (2 atoms): 280 s on 8 vCPUs (Intel Xeon).", "single points in r²SCAN, HSE06, DD-PBE0, HISS, with the search for lower states, in our DFT code (180 atoms): 142 s on one H100.", "single points in HSE06, with the search for lower states, in our DFT code (180 atoms): 39 s on one H100."]}